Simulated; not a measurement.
{"formula": "TiO2", "space_group": "I4_1/amd", "property": "point defect", "of": {"defect": "interstitial P"}, "method": {"name": "r²SCAN supercell at one k-point, searched from several starting structures in PBEsol, corrected for its size, and set against HSE06's band edges, with the energies of the states that are stable or nearly so from a larger supercell of 144 atoms", "program": "VASP 6.6.1, with our DFT code for the band edges and the permittivity, and pydefect 0.10.1 for the correction", "known_error": "This sort of defect wasn't checked systematically, but donors' levels deeper than 0.1 eV were 0.4 eV from measured ones on average, and anion vacancies' 0.6 eV; formation energies were 0.5 eV off for Schottky and Frenkel pairs, nearly all in halides, and a like calculation of neutral oxygen vacancies was 0.8 eV off; those tests had no larger supercell."}, "notes": ["Charges from +5 to −3 were calculated, in a supercell of 72 atoms whose images lie 9.6 Å apart. There, at one mean-value k-point, away from Γ, VASP relaxed 34 defect structures with PBEsol, and then, with r²SCAN, the best at each charge that the defect held. A relaxation stops, often at its first step in the second functional, once it is predicted to gain under 4 meV more in the first or 8 meV in the second, and that gain is counted. One that runs out of steps may have up to 50 meV left. The size correction (after Kumagai and Oba) uses a static permittivity of 27 to 57 by axis.", "The remaining notes are on the crystal's structure and ground state.", "The gap in r²SCAN is typically 20 to 30% too narrow, by our tests."], "caution": "Some of these results are doubtful; see the notes after them.", "values": {"host_band_gap_eV": 3.64, "stable_charges": [5, 4, 3], "further_charges_may_be_stable": true, "transition_levels": [{"charges": "+5/+4", "above_valence_band_eV": 3.53, "below_conduction_band_eV": 0.11, "kind": "shallow donor"}, {"charges": "+4/+3", "above_valence_band_eV": null, "below_conduction_band_eV": null}], "formation_energy_with_fermi_level_at_valence_band_top_eV": {"+5": -14.71, "+4": -11.19, "+3": null}, "formation_energy_with_fermi_level_in_mid_gap_eV": -5.62, "growth_for_these_energies": {"favours_the_defect": "most", "chemical_potentials_from_elements_at_0_K_eV": {"P": 0.0}, "in_equilibrium_with": ["elemental P"]}}, "structure": {"origin_choice": 2, "cell": {"a": 3.778, "c": 9.583}, "sites": [["Ti", "4a", 0, 0.75, 0.125], ["O", "8e", 0, 0.25, 0.0823]], "relaxed_in": "r²SCAN", "starting_structure": "a measured one from the Crystallography Open Database"}, "ground_state": {"method": "r²SCAN", "program": "our DFT code", "energy_above_hull_meV_per_atom": 0, "magnetic_order": "none"}, "notes_on_the_results": {"notes": ["Aligned by the mean electrostatic potential, HSE06's valence-band top lies 0.63 eV below r²SCAN's, and its conduction-band bottom 0.49 eV above r²SCAN's, whose gap is 2.51 eV with the supercell's settings. Unless it is said below, a deep level stays put while those edges move, so its depth changes by that edge's shift.", "With r²SCAN, VASP also relaxed the states that are stable or nearly so in a larger supercell, of 144 atoms whose images lie 12.2 Å apart, and corrected them likewise. That changed their energies by +0.20 eV at +5 and +0.14 eV at +4 with the electron trapped. The results include those changes, while the structures and any other state's energy are the first cell's. Counting from the valence-band top, the first cell alone gave (+5/+4) shallow, about 0.11 eV from the conduction-band bottom by a hydrogen-like model; (+4/+3) not settled; (+3/+2) not settled; (+2/+1) not settled; (+1/0) not settled. A still larger cell might move the formation energy by up to as much again, either way.", "The level (+5/+4) is shallow: no deeper state of its electron was found by a search that began in PBEsol, and a hydrogen-like model with a calculated band mass of 0.63 free-electron masses binds it by roughly 0.11 eV. The level (+4/+3) isn't settled: at a charge of +3, its electron might trap itself in so polar a crystal, and no distortion that would trap it was calculated. It isn't known whether the defect can turn negative.", "At a charge of +5, it has 5 O at 1.57 to 1.70 Å, and one O atom has moved 0.8 Å towards it.", "At a charge of +3 it or the atoms near it can rearrange, but the best such structure that was found misses being stable by 0.48 eV where it comes nearest: it has 4 O at 1.62 to 1.81 Å.", "At a charge of +5 the correction for the cell's size is 1.8 eV. It takes the charge as a point, and hasn't been tested here at so high a charge, so what rests on that state is less sure than usual.", "These further numbers aren't settled. By r²SCAN's own states, at +5, +4, +3, +1 and −1, the metastable (+4/+3) lies 0.88 eV below the conduction-band bottom.", "Whether a charge more negative than +3 is stable isn't known, since that turns on an energy that this method can't give.", "These numbers aren't settled, and are only for information. With the Fermi level at the valence-band top, the formation energy came out at −7.62 eV or less at a charge of +3, −4.02 eV or less at +2, −0.40 eV or less at +1, 3.24 eV or less at 0 and 8.98 eV at −1. A bound isn't a run's energy, but that of the next charge with a weakly bound carrier added.", "With the Fermi level less than 2.94 eV above the valence-band top its energy is below zero, so it would form until it had pushed the Fermi level back.", "The size correction reaches 1.8 eV in the first supercell, so the energy at a charge of +5 is less sure. Only its likeliest places were calculated, so a lower one may have been missed. Only the nearest neighbours are listed, so longer bonds may be left out. In such a compound of Ti, HSE06's gap may be too wide as well as too narrow, and the levels' depths err with it. The edges' error also passes into the formation energies of charged states, and of those with a shallow or localised carrier.", "This defect has no settled list of stable charges in HSE06 or DD-RSH-CAM, so the functionals aren't compared on those, or on whether it has donor or acceptor levels. The one level that can be compared is (+5/+4): r²SCAN, HSE06 and DD-RSH-CAM put it 97%, 97% and 81% of the way up their gaps, and differ by 16% of the gap. In r²SCAN and HSE06 it is taken as shallow, with a hydrogen-like model's depth. Levels that aren't settled in r²SCAN, HSE06 or DD-RSH-CAM are left out of this comparison, and the functionals may differ more on those. These results aren't independent: each hybrid starts from r²SCAN's structures and spins and tries no other charge, and r²SCAN takes HSE06's band edges.", "Across a series of dopants between the atoms in this crystal, r²SCAN, HSE06 and DD-RSH-CAM mostly agree on the trend of the levels that all three give as values. Among 14 dopants, 55 pairs of those levels have the same charges and lie at least 5% of the gap apart in some functional, and all three put 48 of these pairs in the same order. That leaves out any level that one of them doesn't settle, on which they may agree less. On whether a dopant can turn positive, negative, both or neither anywhere in the gap, they agree for 9 of the 9 whose stable charges all three give."]}, "run_times": {"this_property": ["Our DFT code, r²SCAN single point (6 atoms, 147 k-points): 3 s on 4 vCPUs (AMD EPYC).", "Our DFT code, HSE06 single point with band energies (6 atoms, 147 k-points, bands at 5 k-points): 23 s on 16 vCPUs (AMD EPYC).", "Our DFT code, r²SCAN single point with band energies (6 atoms, 243 k-points, bands at 4 k-points): 7 s on 4 vCPUs (AMD EPYC).", "Our DFT code, r²SCAN DFPT Γ-point phonons, permittivity and Born charges with their ground state (6 atoms, 200 k-points, further k-points of its own for the field's response): 23 s on 4 vCPUs (Intel Xeon).", "pydefect, finite-size charge corrections, 44 runs: 2 to 3 s each on 4 vCPUs, summing to 98 s.", "Its runs, timed or not, include those on the perfect crystal, and any on an element, but not those behind its hull of competing phases."]}}